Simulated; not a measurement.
{"formula": "Cu3TiF8", "space_group": "P1", "property": "magnetic ordering temperature, exchange couplings and magnons", "method": {"name": "r²SCAN+U (U = 3 eV on Cu and 1.4 eV on Ti) fit to collinear orders' energies, with a classical Monte Carlo", "program": "The DFT code and UppASD 6.0.2", "known_error": "Our tests had too few crystals with such spins to give its error."}, "notes": ["These values belong to the calculated collinear order, which may well not be the real one, and another order would have others.", "The couplings are from the energies of collinear orders, with the relaxed crystal held. 21 runs were made, in cells of up to 48 atoms. The k-meshes have 32 to 60 points.", "The Curie–Weiss temperature is much rougher than an ordering temperature, and can have the wrong sign where couplings compete.", "With the same couplings, quantum spins S would have mean-field and Curie–Weiss temperatures (S + 1)/S times as large as these classical ones.", "With a U the couplings and magnons may still be too strong. Classical spins order too low, which can hide that in the temperature.", "An element's sites are numbered as they come in the structure.", "The remaining notes are on the crystal's structure and ground state.", "In our tests on five chlorides and bromides, the gap in r²SCAN with a U was up to 1.5 eV too narrow. We have tested no fluoride, whose gap may be several eV too narrow.", "r²SCAN+U can choose the wrong magnetic order, or give one to a crystal that really has none.", "With a U, an order of the d orbitals can distort a crystal far more than it really does."], "caution": "Some of these results are doubtful; see the notes after them.", "structure": {"cell": {"a": 4.734, "b": 4.891, "c": 6.698, "alpha": 93.48, "beta": 92.81, "gamma": 95.65}, "sites": [["Cu", "1a", 0, 0, 0], ["Cu", "1a", 0.2538, 0.9104, 0.4058], ["Cu", "1a", 0.5556, 0.5203, 0.2684], ["Ti", "1a", 0.4768, 0.4835, 0.7754], ["F", "1a", 0.2117, 0.1643, 0.7847], ["F", "1a", 0.2256, 0.6322, 0.5899], ["F", "1a", 0.2647, 0.1871, 0.2118], ["F", "1a", 0.2845, 0.6512, 0.9796], ["F", "1a", 0.6274, 0.3282, 0.5493], ["F", "1a", 0.7143, 0.3356, 0.96], ["F", "1a", 0.7362, 0.8013, 0.7855], ["F", "1a", 0.8148, 0.8391, 0.2166]], "relaxed_in": "r²SCAN+U (U = 3 eV on Cu and 1.4 eV on Ti)", "starting_structure": "a calculated one from the Alexandria database"}, "values": {"neel_temperature_K": null}, "ground_state": {"method": "r²SCAN+U", "program": "dft", "energy_above_hull_meV_per_atom": 87, "magnetic_order": "antiferromagnetic", "kind_of_order_is_decided_in_this_method": false}, "notes_on_the_results": {"notes": ["Without a U, this fit gave KCuF₃ five times its measured temperature, so with spins on Cu none of the figures below is given as a value.", "They are fitted to E = −Σ J e·e over pairs of unit vectors, so a positive J favours parallel spins. There are 8 couplings, out to 8.9 Å, which take in those of longer bonds. Of the couplings, 1 is too small to tell from none, and taken as none. The fit has no separate term for 2 bonds within that reach, the shortest at 8.39 Å, so their couplings are either missing or taken in by others. The fit misses the energies by 0.01 meV per spin, where those energies span 8.0 meV per spin. The spins are Cu1 1.0 μB, by the orders' net moments. One of the orders lies 0.50 meV per spin below the calculated order.", "The chief couplings in meV, each with the first atom's number of such neighbours and how their spins lie: Cu1–Cu1 +0.10 (2 at 4.73 Å, opposed), +0.11 (2 at 4.89 Å, opposed), +3.74 (2 at 6.46 Å, parallel), +0.13 (2 at 6.70 Å, parallel), +0.03 (2 at 8.01 Å, opposed), +0.01 (2 at 8.05 Å, opposed), +0.06 (2 at 8.92 Å, parallel).", "All of one atom's couplings add up to: Cu1 +7.37 meV. In such a sum each counts as positive where it favours this order. In the model, parallel spins lie 0.50 meV per spin below this order, with the structure held.", "Cooled in UppASD, the model ends in another collinear order, 0.50 meV per spin below this order. That gain is 11.9% of the cooled state's energy. In that state the Cu1–Cu1 pairs at 4.73 Å that are opposed in this order have a mean cosine of +1.00, and the Cu1–Cu1 pairs at 4.89 Å that are opposed in this order have a mean cosine of +1.00.", "In a classical Monte Carlo (UppASD) the cooled state orders at 13 K, against 32 K in mean field. That state isn't the collinear order that was calculated. In one direction its order has next to no stiffness, since its layers or chains are hardly coupled or since couplings cancel, and a lone layer or chain of such spins never quite orders. So the Monte Carlo's figure is only an estimate: the temperature at which the order spreads across the finite sample that was simulated, or across one of its layers. Whether and where the real crystal orders would depend on its anisotropy and on quantum fluctuations, which are left out. The Curie–Weiss temperature is +32 K for these classical spins.", "The remaining notes are on the crystal's structure and ground state.", "The crystal's relaxation began in space group C222 with 12 atoms in the primitive cell, and didn't keep that symmetry.", "The lowest calculated mixture of competing phases rests on the fitted energy of Cu, with which that metal's compounds are usually off by 0.1 eV for each of its atoms, and seldom by over 0.3. Alloys and other metal-rich compounds of Cu are left out in r²SCAN+U, and one of them might lower the mixture.", "The magnetic order is undecided, since a start with parallel spins from this structure ends lower.", "Against the structure on which the magnetic orders were first compared, the lowest one's relaxation strains the crystal by up to 22.5% and shifts atoms by up to 1.00 Å.", "Relaxed from the crystal's structure, a start with parallel spins ends as low or lower, so the magnetic order is in doubt."]}, "run_times": {"this_property": ["r²SCAN+U single point, 21 runs (spin-polarised): from 30 s (24 atoms, 60 k-points) to 1.9 min (48 atoms, 36 k-points) on 16 vCPUs (AMD EPYC), summing to 28 min.", "UppASD, classical Heisenberg Monte Carlo temperature scan with the model's ground state (2 spins and 14 couplings per cell, supercells of some thousands of spins): 24 s on 16 vCPUs (AMD EPYC).", "Together these used 7.5 vCPU-hours."]}}